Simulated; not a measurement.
{"formula": "Rb2Cu3ZnF12", "space_group": "R-3m", "property": "magnetic ordering temperature, exchange couplings and magnons", "method": {"name": "r²SCAN linear response, with a classical Monte Carlo", "program": "The DFT code and UppASD 6.0.2", "known_error": "Our tests had too few crystals with such spins to give its error, but a weak ferromagnet's temperature can be over ten times too high."}, "notes": ["These values belong to the calculated collinear order, which may well not be the real one, and another order would have others.", "The spins are turned slightly, with all the electrons free to relax, and the energy is mapped on E = −Σ J e·e over pairs of unit vectors, so a positive J favours parallel spins.", "The response is on a k-mesh of 343 points, with 192 empty bands and a smearing of 0.1 eV.", "The Curie–Weiss temperature is much rougher than an ordering temperature, and can have the wrong sign where couplings compete.", "An element's sites are numbered as they come in the structure.", "The remaining notes are on the crystal's structure and ground state.", "Without a U, r²SCAN can turn an insulating oxide or halide with moments into a metal.", "r²SCAN can give a metal moments that are too large, or that the real one lacks, and can choose the wrong order."], "caution": "Some of these results are doubtful; see the notes after them.", "values": {"curie_temperature_K": null}, "structure": {"cell": {"a": 7.217, "c": 17.346}, "sites": [["Rb", "6c", 0, 0, 0.3752], ["Cu", "9d", 0.5, 0, 0.5], ["Zn", "3a", 0, 0, 0], ["F", "18h", 0.1298, 0.8702, 0.1863], ["F", "18h", 0.1369, 0.8631, 0.9395]], "relaxed_in": "r²SCAN", "starting_structure": "a calculated one from the Alexandria database"}, "ground_state": {"method": "r²SCAN", "program": "dft", "energy_above_hull_meV_per_atom": 0, "magnetic_order": "ferrimagnetic", "kind_of_order_is_decided_in_this_method": false}, "notes_on_the_results": {"notes": ["This response gave KCuF₃ over four times its measured temperature, so for a fluoride with spins on Cu none of the figures below is given as a value.", "An oxide or a halide without a gap is often a false metal, whose couplings can be far from the real crystal's.", "In this calculation it is a metal. Its spins are Cu 1.54 μB, with what they induce around them. The moment on F1 (0.14 μB) counts as induced, and not as a spin.", "The chief couplings in meV, each with the first atom's number of such neighbours and how their spins lie: Cu–Cu −16.1 (2.67 at 3.61 Å, opposed), +6.2 (1.33 at 3.61 Å, parallel), −0.6 (4 at 6.15 Å, 67% opposed), −1.4 (4 at 6.25 Å, 67% opposed), −4.2 to +1.3 (6 at 7.22 Å, parallel).", "All of one atom's couplings add up to: Cu +47.1 meV. In such a sum each counts as positive where it favours this order. The model fades them out between 7 and 14 Å, and each sum is of the faded ones, though the chief couplings are given whole. Pairs that the crystal's symmetry relates have different couplings in this order, which no Heisenberg model on a rigid lattice would give. One cause may be that the order strains the cell, so that the pairs' lengths differ from those listed by up to 0.07 Å. The couplings are therefore averaged for all but the magnons, and then add up to: Cu +8.81 meV. In the model, parallel spins lie 28 meV per spin above this order, with the structure held.", "Cooled in UppASD, the model ends in a spiral or canted state, 3.5 meV per spin below this order. That gain is 44.0% of the cooled state's energy. In that state the Cu–Cu pairs at 3.61 Å that are parallel in this order have a mean cosine of −0.50, and the Cu–Cu pairs at 3.61 Å that are opposed in this order have a mean cosine of −0.50.", "In a classical Monte Carlo (UppASD) the cooled state orders at 9.1 K, against 61 K in mean field. That state isn't the collinear order that was calculated. Couplings from small turns may not hold so far from the calculated order, so they suggest only that turning some spins would lower it. The order's stiffness depends on distant couplings, which fade out of the model between 7 and 14 Å, so the Monte Carlo's figure is rough. The Curie–Weiss temperature is −180 K. In a ferrimagnet the Curie–Weiss temperature describes only the susceptibility far above the transition, and says little about the transition itself.", "The remaining notes are on the crystal's structure and ground state.", "The magnetic order is undecided, since the lowest states are too close to rank with confidence.", "In its magnetic order, a distortion strains the crystal by up to 1.0% and shifts atoms by up to 0.02 Å, which is averaged out in the structure that is given.", "The ground state's Fermi level lies about 0.4 eV above a gap of about 0.4 eV, with 1 electron between them for every 18 atoms."]}, "run_times": {"this_property": ["r²SCAN single point (18 atoms, 60 k-points, spin-polarised, light settings): 8 s on 16 vCPUs (Intel Xeon).", "r²SCAN single point with exchange couplings (18 atoms, 7×7×7 k-mesh, spin-polarised): 59 min on 16 vCPUs (Intel Xeon).", "UppASD, classical Heisenberg Monte Carlo temperature scan with the model's ground state and spin waves (3 spins and 203 couplings per cell, supercells of some thousands of spins): 28 s on 16 vCPUs (AMD EPYC).", "Together these used 16 vCPU-hours."]}}